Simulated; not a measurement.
{"formula": "CaNbO3", "space_group": "Pnma", "property": "surface energy and work function", "of": {"face": "(1 0 0)", "termination": "2 O, with Ca at 0.86 Å beneath it as cut"}, "method": {"name": "r²SCAN on a slab", "program": "dft", "known_error": "In our r²SCAN tests, work functions were 0.2 eV too low on average and up to 0.7 (37 faces of 16 crystals), and five elements' mean surface energies within 21% of measurement; compounds' are untested."}, "notes": ["The surface stress is rough: in our test on one face of a metal, it went from 0.8 to 1.9 N/m with the mesh and the thickness.", "The cut breaks 13.9 Ca–O (2.45 to 2.66 Å) and 9.2 Nb–O (2.03 Å) bonds per nm², for the two new faces together.", "The slab is bare and stoichiometric. A learned potential (PET-OMat) chose its cut and starting positions, from which r²SCAN relaxed it. A reconstruction may have been missed, and no other thickness was tried."], "values": {"surface_energy_J_per_m2": 1.43, "work_function_eV": 2.9, "tensile_surface_stress_averaged_over_directions_N_per_m": 0.8, "outer_atoms_move_out_from_slab_middle_A": {"O": -0.26}}, "structure": {"cell": {"a": 5.654, "b": 7.871, "c": 5.494}, "sites": [["Ca", "4c", 0.0516, 0.25, 0.4904], ["Nb", "4a", 0, 0, 0], ["O", "4c", 0.4748, 0.25, 0.5842], ["O", "8d", 0.2043, 0.5445, 0.6999]], "relaxed_in": "r²SCAN", "starting_structure": "a calculated one from the Materials Project", "slab": {"atoms": 40, "thickness_A": 11.3, "surface_cell": {"a": 5.49, "b": 7.87, "gamma": 90.0}}}, "ground_state": {"method": "r²SCAN", "program": "dft", "energy_above_hull_meV_per_atom": 62, "magnetic_order": "none"}, "run_times": {"this_property": ["The learned potential PET-OMat, first guess at the structure, which DFT may not use (20 atoms): 11 s on 4 vCPUs (AMD EPYC).", "The learned potential PET-OMat, screening and relaxations of candidate slabs, 3 runs (at most 112 atoms): from 1.9 min (1 face) to 3.7 min (12 faces) on 16 vCPUs, summing to 7.9 min.", "r²SCAN relaxation in a fixed cell, 3 runs (40 atoms, cell with vacuum): from 3.2 min (35 k-points, 7 steps) to 5.1 min (49 k-points, 6 steps) on 16 vCPUs (AMD EPYC), summing to 13 min.", "r²SCAN single point, 6 runs: from 17 s (20 atoms, 840 k-points) to 71 s (40 atoms, 100 k-points, cell with vacuum) on 16 vCPUs, summing to 4.2 min.", "Together these used 6.7 vCPU-hours.", "These runs were for 3 cuts of its faces together."]}}